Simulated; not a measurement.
{"formula": "Li3UO4", "space_group": "I4/mmm", "property": "electric field gradients and quadrupole couplings", "method": {"name": "r²SCAN+U (U = 1 eV on uranium)", "program": "dft", "known_error": "In our tests on 74 crystals, none a known magnet or with a U, 83 quadrupole couplings lay typically 10% from the measured ones, but small ones can be far off, and in four salts with nearly degenerate d orbitals Fe's Mössbauer splittings were mostly 1.6 to 3 times too large."}, "notes": ["The gradients are for atoms at rest. Vzz is the tensor's principal value of largest size. A coupling is the size of eQVzz/h, for the isotope's tabulated quadrupole moment Q (Stone, IAEA, INDC(NDS)-0833, 2021). A site's number counts its element's sites in the structure's order.", "Spin–orbit coupling is left out, which can move the gradients at and beside U. In our tests it moved some heavy elements' by next to nothing, and Bi's in Bi₂Se₃ by over half.", "The gradients are those of the magnetic state, whose order, uneven filling of the orbitals or slight distortion can give a site a gradient or an asymmetry that the structure's symmetry forbids. Where it makes a site's atoms differ, the largest is given. An NQR line leaves out the hyperfine field of that order, which would split it.", "The remaining notes are on the crystal's structure and ground state.", "The ground state's moments on uranium are the spins alone, without the orbital moments that spin–orbit coupling brings. The real moments on uranium, and their order, may be quite different, or they may vanish.", "In our tests on UO₂, CeO₂ and CeF₃, the gap in r²SCAN+U was about 1 to 3 eV too narrow (against the measured gaps in Chen and Kaltsoyannis, J. Phys. Chem. C 126, 11426, 2022; Lukens et al., Chemical Science, 2023; and Itoh et al., Journal of Luminescence, 2009).", "With spin–orbit coupling a gap in r²SCAN+U is usually too narrow, so it needn't be nearer the real one than the gap without.", "r²SCAN+U can choose the wrong magnetic order, or give one to a crystal that really has none."], "caution": "The crystal's structure or ground state is in some doubt; see the notes after the results.", "values": {"sites": {"Li1": {"Vzz_1e21_V_per_m2": -0.101, "asymmetry": 0.0, "Vzz_axis": "along c (towards a neighbouring O)", "isotope": "7Li", "quadrupole_coupling_size_MHz": 0.097, "highest_NQR_line_MHz": 0.049}, "Li2": {"Vzz_1e21_V_per_m2": -0.06, "asymmetry": 0.0, "Vzz_axis": "along c (towards a neighbouring O)", "isotope": "7Li", "quadrupole_coupling_size_MHz": 0.058, "highest_NQR_line_MHz": 0.029}, "U": {"Vzz_1e21_V_per_m2": null}, "O1": {"Vzz_1e21_V_per_m2": -1.66, "asymmetry": 0.66, "isotope": "17O", "quadrupole_coupling_size_MHz": 1.03, "highest_NQR_line_MHz": 0.287}, "O2": {"Vzz_1e21_V_per_m2": -0.143, "asymmetry": 0.0, "isotope": "17O", "quadrupole_coupling_size_MHz": 0.088, "highest_NQR_line_MHz": 0.026}}}, "structure": {"cell": {"a": 4.473, "c": 8.368}, "sites": [["Li", "2a", 0, 0, 0], ["Li", "4d", 0, 0.5, 0.25], ["U", "2b", 0, 0, 0.5], ["O", "4c", 0, 0.5, 0], ["O", "4e", 0, 0, 0.2601]], "relaxed_in": "r²SCAN+U (U = 1 eV on uranium)", "starting_structure": "a calculated one from the Materials Project"}, "ground_state": {"method": "r²SCAN+U", "program": "dft", "energy_above_hull_meV_per_atom": 0, "magnetic_order": "antiferromagnetic"}, "notes_on_the_results": {"notes": ["In 10²¹ V/m², Vzz comes out as −3.74 (asymmetry 0.01) at U. That isn't given as a value, since the f shell may be partly filled, and this calculation can't be relied on for which of its orbitals are filled.", "The remaining notes are on the crystal's structure and ground state.", "The electrons with a U may settle in several states, and this is the lowest that a search found in this cell."]}, "run_times": {"this_property": ["r²SCAN+U single point with electric field gradients (16 atoms, 216 k-points, spin-polarised): 10 s on 16 vCPUs (AMD EPYC)."]}}